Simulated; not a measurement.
{"formula": "RbSO4F", "space_group": "P-1", "property": "infrared spectrum", "method": {"name": "r²SCAN, from the harmonic vibrations at Γ and the Born charges", "program": "dft", "known_error": "In our tests of r²SCAN on 200 measured infrared and Raman lines of 41 crystals, half of the frequencies were within 1.6% and nine in ten within 7%, soft ones worst, but no intensity was compared with a measurement."}, "notes": ["By symmetry, the optical modes are 21Ag, seen in Raman spectra alone; and 18Au, seen in infrared spectra alone.", "Only a few kinds of bond are examined in naming a mode's motion, so it may also stretch others.", "The lines are at their harmonic, transverse frequencies. Stability away from Γ wasn't calculated. Intensities are areas, averaged over directions and for a mole of the formula as it's written. A relative one has the largest as 100, and is null where symmetry forbids the line. Only the main shares of the kinetic energy are given.", "The remaining notes are on the crystal's structure and ground state.", "The gap in r²SCAN is typically 20 to 30% too narrow, by our tests."], "caution": "Some of these results are doubtful; see the notes after them.", "values": {"infrared_active_lines": 18, "strongest_line_cm-1": 1274, "its_intensity_km_per_mol": 568, "total_intensity_km_per_mol": 1849, "highest_polar_longitudinal_frequency_cm-1": 1338, "lines": [{"frequency_cm-1": 53, "symmetry": "Ag", "relative_intensity": null, "raman_active": true, "kinetic_energy": "Rb 71%"}, {"frequency_cm-1": 59, "symmetry": "Ag", "relative_intensity": null, "raman_active": true, "kinetic_energy": "O 51%, Rb 41%"}, {"frequency_cm-1": 66, "symmetry": "Au", "relative_intensity": 2, "raman_active": false, "kinetic_energy": "O 60%, Rb 22%", "motion": "turns SO₄F groups"}, {"frequency_cm-1": 67, "symmetry": "Ag", "relative_intensity": null, "raman_active": true, "kinetic_energy": "Rb 50%, O 46%"}, {"frequency_cm-1": 69, "symmetry": "Ag", "relative_intensity": null, "raman_active": true, "kinetic_energy": "Rb 54%, O 29%"}, {"frequency_cm-1": 71, "symmetry": "Au", "relative_intensity": 2, "raman_active": false, "kinetic_energy": "O 36%, F 34%, Rb 26%"}, {"frequency_cm-1": 84, "symmetry": "Au", "relative_intensity": 4, "raman_active": false, "kinetic_energy": "O 53%, Rb 29%"}, {"frequency_cm-1": 86, "symmetry": "Ag", "relative_intensity": null, "raman_active": true, "kinetic_energy": "O 41%, F 24%, Rb 21%", "motion": "shifts SO₄F groups"}, {"frequency_cm-1": 90, "symmetry": "Au", "relative_intensity": 4, "raman_active": false, "kinetic_energy": "F 35%, Rb 35%, O 26%"}, {"frequency_cm-1": 91, "symmetry": "Ag", "relative_intensity": null, "raman_active": true, "kinetic_energy": "O 40%, Rb 31%, F 17%"}, {"frequency_cm-1": 98, "symmetry": "Au", "relative_intensity": 5, "raman_active": false, "kinetic_energy": "O 45%, Rb 41%"}, {"frequency_cm-1": 105, "symmetry": "Ag", "relative_intensity": null, "raman_active": true, "kinetic_energy": "O 54%, S 22%, F 17%", "motion": "shifts SO₄F groups"}, {"frequency_cm-1": 112, "symmetry": "Au", "relative_intensity": 4, "raman_active": false, "kinetic_energy": "O 54%, Rb 19%, F 17%", "motion": "turns SO₄F groups"}, {"frequency_cm-1": 113, "symmetry": "Ag", "relative_intensity": null, "raman_active": true, "kinetic_energy": "F 55%, O 40%", "motion": "turns SO₄F groups"}, {"frequency_cm-1": 115, "symmetry": "Ag", "relative_intensity": null, "raman_active": true, "kinetic_energy": "O 51%, Rb 22%, S 17%"}, {"frequency_cm-1": 165, "symmetry": "Ag", "relative_intensity": null, "raman_active": true, "kinetic_energy": "O 69%, F 29%", "motion": "bends SO₄F groups"}, {"frequency_cm-1": 166, "symmetry": "Au", "relative_intensity": 0, "raman_active": false, "kinetic_energy": "O 61%, F 38%", "motion": "bends SO₄F groups"}, {"frequency_cm-1": 238, "symmetry": "Ag", "relative_intensity": null, "raman_active": true, "kinetic_energy": "F 51%, O 45%", "motion": "bends SO₄F groups"}, {"frequency_cm-1": 244, "symmetry": "Au", "relative_intensity": 0, "raman_active": false, "kinetic_energy": "O 53%, F 43%", "motion": "bends SO₄F groups"}, {"frequency_cm-1": 388, "symmetry": "Ag", "relative_intensity": null, "raman_active": true, "kinetic_energy": "O 98%", "motion": "bends SO₄F groups"}, {"frequency_cm-1": 391, "symmetry": "Au", "relative_intensity": 0, "raman_active": false, "kinetic_energy": "O 71%, F 26%", "motion": "bends SO₄F groups"}, {"frequency_cm-1": 393, "symmetry": "Ag", "relative_intensity": null, "raman_active": true, "kinetic_energy": "O 70%, F 26%", "motion": "bends SO₄F groups"}, {"frequency_cm-1": 396, "symmetry": "Au", "relative_intensity": 0, "raman_active": false, "kinetic_energy": "O 97%", "motion": "bends SO₄F groups"}, {"frequency_cm-1": 533, "symmetry": "Au", "relative_intensity": 5, "raman_active": false, "kinetic_energy": "O 88%", "motion": "bends SO₄F groups"}, {"frequency_cm-1": 533, "symmetry": "Ag", "relative_intensity": null, "raman_active": true, "kinetic_energy": "O 88%", "motion": "bends SO₄F groups"}, {"frequency_cm-1": 548, "symmetry": "Au", "relative_intensity": 9, "raman_active": false, "kinetic_energy": "O 79%, S 21%", "motion": "bends SO₄F groups"}, {"frequency_cm-1": 548, "symmetry": "Ag", "relative_intensity": null, "raman_active": true, "kinetic_energy": "O 79%, S 21%", "motion": "bends SO₄F groups"}, {"frequency_cm-1": 581, "symmetry": "Au", "relative_intensity": 28, "raman_active": false, "kinetic_energy": "O 56%, S 40%", "motion": "bends SO₄F groups"}, {"frequency_cm-1": 600, "symmetry": "Ag", "relative_intensity": null, "raman_active": true, "kinetic_energy": "O 61%, S 36%", "motion": "bends SO₄F groups"}, {"frequency_cm-1": 695, "symmetry": "Ag", "relative_intensity": null, "raman_active": true, "kinetic_energy": "O 64%, S 30%", "motion": "stretches S–O"}, {"frequency_cm-1": 696, "symmetry": "Au", "relative_intensity": 20, "raman_active": false, "kinetic_energy": "O 66%, S 28%", "motion": "stretches S–O"}, {"frequency_cm-1": 812, "symmetry": "Au", "relative_intensity": 28, "raman_active": false, "kinetic_energy": "O 58%, F 40%", "motion": "stretches O–F"}, {"frequency_cm-1": 818, "symmetry": "Ag", "relative_intensity": null, "raman_active": true, "kinetic_energy": "O 57%, F 40%", "motion": "stretches O–F"}, {"frequency_cm-1": 1064, "symmetry": "Au", "relative_intensity": 20, "raman_active": false, "kinetic_energy": "O 92%", "motion": "stretches S–O symmetrically"}, {"frequency_cm-1": 1065, "symmetry": "Ag", "relative_intensity": null, "raman_active": true, "kinetic_energy": "O 92%", "motion": "stretches S–O symmetrically"}, {"frequency_cm-1": 1274, "symmetry": "Au", "relative_intensity": 100, "raman_active": false, "kinetic_energy": "O 55%, S 45%", "motion": "stretches S–O antisymmetrically"}, {"frequency_cm-1": 1275, "symmetry": "Ag", "relative_intensity": null, "raman_active": true, "kinetic_energy": "O 55%, S 45%", "motion": "stretches S–O antisymmetrically"}, {"frequency_cm-1": 1292, "symmetry": "Ag", "relative_intensity": null, "raman_active": true, "kinetic_energy": "O 55%, S 45%", "motion": "stretches S–O antisymmetrically"}, {"frequency_cm-1": 1295, "symmetry": "Au", "relative_intensity": 94, "raman_active": false, "kinetic_energy": "O 55%, S 45%", "motion": "stretches S–O antisymmetrically"}]}, "structure": {"cell": {"a": 5.497, "b": 5.559, "c": 7.539, "alpha": 100.77, "beta": 105.89, "gamma": 93.71}, "sites": [["Rb", "2i", 0.1065, 0.3406, 0.2413], ["S", "2i", 0.3829, 0.225, 0.7887], ["O", "2i", 0.1652, 0.181, 0.8557], ["O", "2i", 0.3439, 0.3786, 0.6508], ["O", "2i", 0.369, 0.7305, 0.073], ["O", "2i", 0.4311, 0.9491, 0.68], ["F", "2i", 0.2046, 0.8539, 0.5213]], "relaxed_in": "r²SCAN", "starting_structure": "a calculated one from the Materials Project"}, "ground_state": {"method": "r²SCAN", "program": "dft", "energy_above_hull_meV_per_atom": 287, "magnetic_order": "none"}, "notes_on_the_results": {"notes": ["The second strongest line, at 1295 cm⁻¹, is 94% as strong as the strongest, so a small error could make them change places.", "The Born charges, as means over directions and each element's atoms, are 1.31 for Rb, 2.86 for S, −0.91 for O and −0.53 for F. A line's dipole needn't follow from the mean Born charges, since their principal values run from −1.77 to 0.78 for O and from −1.30 to −0.12 for F."]}, "run_times": {"this_property": ["r²SCAN DFPT Γ-point phonons, permittivity and Born charges with their ground state (14 atoms, 48 k-points, further k-points of its own for the field's response): 35 s on 16 vCPUs (Intel Xeon)."]}}